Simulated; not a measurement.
{"formula": "K2Ca4USi4O16", "space_group": "P-1", "property": "relaxed structure and formation energy", "method": {"name": "r²SCAN", "program": "dft", "known_error": "On compounds of Pa to Cm in our tests, with or without rVV10, it missed over 50 measured formation enthalpies by 0.07 to 0.08 eV per atom and 147 volumes by 2.2% on average."}, "notes": ["A learned potential took the relaxation's first steps, and DFT finished it. No distortion of lower symmetry was looked for, except any that an order of spins or orbitals brings, so the crystal may be unstable against one.", "The values with spin–orbit coupling rest on a further run, with no atom moved. All the others leave it out. With Pa to Cm we haven't tested the coupling's effect on the formation energy against measurement, and it can differ much between functionals and between programs.", "The hull is built from a list of measured and predicted phases of these elements, in the same method. Most of those were relaxed by a learned potential and then loosely by DFT, which in a few left the potential's cell as it was.", "In our tests the cohesive energies of Th to Cm missed by up to 1 eV per atom.", "A label such as Ca1 counts that element's sites, in the structure's order.", "Our list of phases has no other structure of this formula, so none was compared.", "Uranium has no stable isotope, so this crystal is radioactive.", "Where empty 5f levels set the gap, that in r²SCAN can be far narrower than a hybrid functional's, and we haven't tested it against measurement.", "With spin–orbit coupling a gap in r²SCAN is usually too narrow, so it needn't be nearer the real one than the gap without."], "structure": {"cell": {"a": 6.644, "b": 6.693, "c": 9.689, "alpha": 98.32, "beta": 93.77, "gamma": 112.22}, "sites": [["K", "2i", 0.3287, 0.6811, 0.9578], ["Ca", "2i", 0.2257, 0.9676, 0.3878], ["Ca", "2i", 0.2592, 0.5148, 0.5725], ["U", "1a", 0, 0, 0], ["Si", "2i", 0.2445, 0.4787, 0.2648], ["Si", "2i", 0.3268, 0.0827, 0.7116], ["O", "2i", 0.0797, 0.5533, 0.3545], ["O", "2i", 0.1433, 0.3491, 0.1043], ["O", "2i", 0.1608, 0.9293, 0.1354], ["O", "2i", 0.1625, 0.155, 0.6202], ["O", "2i", 0.257, 0.0207, 0.8631], ["O", "2i", 0.3527, 0.3564, 0.3605], ["O", "2i", 0.3748, 0.8942, 0.6125], ["O", "2i", 0.439, 0.7046, 0.2384]], "relaxed_in": "r²SCAN", "before_relaxation": {"source": "a measured one from the Crystallography Open Database", "space_group": "P-1", "cell": {"a": 6.635, "b": 6.679, "c": 9.699, "alpha": 98.32, "beta": 93.62, "gamma": 112.31}, "sites": [["K", "2i", 0.3295, 0.6759, 0.9521], ["Ca", "2i", 0.226, 0.9684, 0.3873], ["Ca", "2i", 0.2593, 0.5158, 0.5737], ["U", "1a", 0, 0, 0], ["Si", "2i", 0.2453, 0.4779, 0.2644], ["Si", "2i", 0.327, 0.085, 0.7133], ["O", "2i", 0.0808, 0.5513, 0.3527], ["O", "2i", 0.1468, 0.3487, 0.1054], ["O", "2i", 0.158, 0.9267, 0.1322], ["O", "2i", 0.1626, 0.1565, 0.6221], ["O", "2i", 0.2585, 0.0246, 0.8642], ["O", "2i", 0.353, 0.3559, 0.3603], ["O", "2i", 0.3741, 0.8959, 0.6147], ["O", "2i", 0.4385, 0.7048, 0.2407]]}}, "values": {"formation_energy_eV_per_atom": -3.168, "energy_above_hull_meV_per_atom": 3, "cohesive_energy_eV_per_atom": 6.12, "band_gap_eV": 2.32, "gap_is_direct": true, "least_direct_gap_eV": 2.32, "density_g_per_cm3": 3.59, "volume_Å3_per_atom": 14.49, "magnetic_order": "none", "formation_energy_with_spin_orbit_eV_per_atom": -3.176, "band_gap_with_spin_orbit_eV": 2.22, "least_direct_gap_with_spin_orbit_eV": 2.22, "dimensions_of_bonding": 3, "is_polar": false, "nearest_neighbours_Å": {"Si–O": 1.61, "U–O": 1.86, "Ca–O": 2.3, "K–O": 2.73}, "neighbours": {"K": "6 O at 2.73 to 3.08 Å [3 more O at 3.65 to 3.68 Å]", "Ca1": "8 O (7 at 2.38 to 2.55 and 1 at 2.94 Å)", "Ca2": "6 O at 2.30 to 2.45 Å [distorted CaO₆ trigonal prism]", "U": "6 O (2 at 1.86 and 4 at 2.21 Å, the nearest two 180° apart) [UO₆ octahedron, uneven bonds, angles 84 to 96°]", "Si1 and Si2": "4 O at 1.61 to 1.65 Å [SiO₄ tetrahedron, angles 101 to 116°]", "O1, O4, O6 and O7": "1 Si at 1.61 to 1.62 Å and 3 Ca at 2.30 to 2.55 Å", "O2": "1 Si at 1.63 Å, 1 U at 2.21 Å and 2 K at 2.75 and 3.08 Å", "O3": "1 U at 1.86 Å, 1 Ca at 2.41 Å and 1 K at 2.79 Å", "O5": "1 Si at 1.63 Å, 1 U at 2.21 Å and 2 K at 2.76 and 2.96 Å", "O8": "2 Si at 1.64 and 1.65 Å (152° apart), 1 K at 2.73 Å and 1 Ca at 2.94 Å"}, "shortest_distances_of_other_pairs_Å": {"Ca–Si": 2.95, "Si–Si": 3.19, "K–Si": 3.44, "U–Si": 3.55, "Ca–Ca": 3.55, "K–U": 3.59, "K–Ca": 3.68, "K–K": 3.93}, "lowest_mixture_of_other_formulas": [{"formula": "CaSiO3", "space_group": "P-1", "share_of_atoms": 0.556, "formation_energy_eV_per_atom": -3.277, "structure_is_from": "the Materials Project"}, {"formula": "K4CaU3O12", "space_group": "Im-3m", "share_of_atoms": 0.222, "formation_energy_eV_per_atom": -3.06, "structure_is_from": "the Materials Project"}, {"formula": "K2Ca3Si3O10", "space_group": "P-1", "share_of_atoms": 0.133, "formation_energy_eV_per_atom": -3.066, "structure_is_from": "the Materials Project"}, {"formula": "K4CaUSi4O14", "space_group": "P-4n2", "share_of_atoms": 0.089, "formation_energy_eV_per_atom": -2.943, "structure_is_from": "the Materials Project"}], "energy_above_that_mixture_meV_per_atom": 3}, "measured": ["Measured at an unlisted temperature: a = 6.635 Å, b = 6.679 Å, c = 9.699 Å, α = 98.32°, β = 93.62° and γ = 112.31° (Liu et al., Inorganic Chemistry, 2015; COD 4344074). The relaxed volume is 0.3% larger. In the measured cell, the relaxed fractional coordinates put every atom within 0.07 Å of its measured place.", "Measured: volume 14.45 Å³/atom (296 K, diffraction)."], "notes_on_the_results": {"notes": ["Through its 8 O, Ca1 shares edges with 6 Ca and 3 Si, and corners with 1 U and 2 Si. Through its 6 O, Ca2 shares edges with 6 Ca and 1 Si, and corners with 4 Si. Through its 6 O, U shares corners with 2 Ca and 4 Si. Through its 4 O, each Si shares edges with 2 Ca, and corners with 3 Ca, 1 U and 1 Si (Si–O–Si 152°). That count leaves out K.", "The formation energy is relative to bcc K, fcc Ca, α-U, diamond Si and O₂ molecules.", "The relaxed crystal is itself among the listed phases, one from the Materials Project, and the Materials Project or the COD lists a sample in its space group.", "No moments survive from a start with parallel spins.", "The band gap is direct, at Γ. The conduction bands are as low at the zone-boundary point k = (0, 0, 0.5), to within 0.01 eV. Here k is in the reciprocal axes of the conventional cell."]}, "run_times": {"relaxation_and_ground_state": ["The learned potential PET-OMat, first guess at the structure, which DFT may not use (27 atoms): 10 s on 4 vCPUs (AMD EPYC).", "r²SCAN single point, 2 runs (27 atoms): 15 s (24 k-points, spin-polarised) and 21 s (100 k-points) on 16 vCPUs (AMD EPYC).", "r²SCAN single point (27 atoms, 18 k-points): 17 s on 4 vCPUs (AMD EPYC).", "r²SCAN relaxation (27 atoms, 24 k-points, 9 steps): 76 s on 16 vCPUs (AMD EPYC).", "r²SCAN single point with band energies, 2 runs (27 atoms, 24 k-points): 11 s (bands at 14 k-points) and 24 s (bands at 102 k-points) on 16 vCPUs (AMD EPYC).", "r²SCAN+SOC single point with band energies, 2 runs (27 atoms, 18 k-points): 1.9 min (bands at 13 k-points) and 13 min (with a search for the band edges over many further k-points) on 16 vCPUs (AMD EPYC).", "Together these used 4.8 vCPU-hours."]}}